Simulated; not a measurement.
{"formula": "Zr12AuAl3", "space_group": "P4/mmm", "property": "Mössbauer parameters", "of": {"nucleus": "197Au"}, "method": {"name": "r²SCAN", "program": "dft", "known_error": "Those of linear gold(I) were 11 to 38% too small, and those of square-planar gold(III) up to 1.9 mm/s off, most of all where the measured one is near zero."}, "notes": ["Spin–orbit coupling is left out, which can move the gradients at and beside Au. In our tests it moved some heavy elements' by next to nothing, and Bi's in Bi₂Se₃ by over half.", "The line was fitted to shifts from −1.47 to +2.45 mm/s, so one outside that range may be further off."], "caution": "Some of these results are doubtful; see the notes after them.", "structure": {"cell": {"a": 4.365, "c": 17.575}, "sites": [["Zr", "1a", 0, 0, 0], ["Zr", "1b", 0, 0, 0.5], ["Zr", "2g", 0, 0, 0.2498], ["Zr", "4i", 0, 0.5, 0.1267], ["Zr", "4i", 0, 0.5, 0.3757], ["Au", "1c", 0.5, 0.5, 0], ["Al", "1d", 0.5, 0.5, 0.5], ["Al", "2h", 0.5, 0.5, 0.2491]], "relaxed_in": "r²SCAN", "starting_structure": "a guess, made by putting other elements into a known structure and scaling its cell"}, "values": {"sites": {"Au": {"isomer_shift_mm_per_s": null, "quadrupole_splitting_mm_per_s": 0.14}}}, "ground_state": {"method": "r²SCAN", "program": "dft", "energy_above_hull_meV_per_atom": 22, "magnetic_order": "none"}, "notes_on_the_results": {"notes": ["The parameters are for atoms at rest. Velocities are for the γ ray of 77.3 keV. The splitting has the sign of eQVzz, for the ground level's tabulated quadrupole moment Q of +547 mb (Stone, IAEA, INDC(NDS)-0833, 2021).", "At Au the isomer shift comes out as +4.27 mm/s.", "At Au, a coarser mesh of k-points changes the quadrupole splitting by 0.05 mm/s.", "So its gradient, in 10²¹ V/m², isn't given as a value: Vzz = +1.30 along c and η = 0.", "By Löwdin's projections in the DFT code, Au's d orbitals hold 9.50 electrons, and dxy + dx²−y² − (dxz + dyz)/2 − dz² is −0.02, with z along the axis of Vzz. These counts move charge from anions to cations, so they compare only between sites with like neighbours, and to about 0.03 electron. A positive imbalance makes Vzz more positive, but uneven p orbitals, which aren't counted, often outweigh it.", "The isomer shift is against a source in Pt, from the density at the nucleus by a straight line that is fitted to the measured shifts of 12 sites. It misses those by nearly a fifth of their range, so the shift isn't given as a value."]}, "run_times": {"this_property": ["r²SCAN single point with electric field gradients (16 atoms, 576 k-points): 2.4 min on 4 vCPUs (Intel Xeon).", "r²SCAN single point with electric field gradients on a coarser k-mesh as a check (16 atoms, 256 k-points): 34 s on 4 vCPUs (Intel Xeon).", "r²SCAN single point (16 atoms, 676 k-points): 18 s on 16 vCPUs (AMD EPYC).", "Together these used 16 vCPU-minutes."]}}